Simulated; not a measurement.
{"formula": "PNH3F5", "space_group": "P2_1/c", "property": "orbital make-up of the electronic states", "method": {"name": "r²SCAN+rVV10, with Löwdin's projections of the states", "program": "our DFT code", "known_error": "In our tests on 61 crystals, our DFT code and VASP agreed within 0.05 eV on a centre and 1 point on a share nine times in ten, but another choice of orbitals often changes a share by 10 to 60% of itself, and typically moves a centre by 0.1 eV, or by 0.3 for an early metal's d and 0.7 for a metal's p."}, "notes": ["Our DFT code projects the states on free atoms' orbitals, made orthogonal by Löwdin's method, and our own script averages over energy, so counts and shares are approximate.", "A shell's centre is the mean energy of the middle 80% of its filled states, over all its element's atoms, and its marks are the means around their 10% and 90% points. Its count includes its share of the bonds, so a formally empty shell has one too.", "What a shell has below the lowest energy that is counted, as in the 2s bands of N, O and F, is left out, so its count can be short.", "Energies are from the valence-band top, and states are counted down to −12 eV. A shell may have gaps between its marks, so its centre is a mean and needn't be a level. Weight in a distant band can pull a mark far out, and the centre too.", "The shares of the highest filled and the lowest empty state are means over any states that are degenerate with them. Those within 0.3 eV can differ, since a flatter band nearby can outweigh that state.", "The remaining notes are on the crystal's structure and ground state.", "In a crystal of molecules, the gap in r²SCAN+rVV10 was typically 35 to 45% narrower than by G₀W₀ in our tests."], "caution": "Some of these results are doubtful; see the notes after them.", "values": {"filled_shells": {"P 3p": {"electrons_per_atom": 0.9, "centre_eV": -5.16, "lower_mark_eV": -5.7, "upper_mark_eV": -4.0}, "N 2p": {"electrons_per_atom": 4.2, "centre_eV": -4.07, "lower_mark_eV": -5.9, "upper_mark_eV": -0.8}, "H 1s": {"electrons_per_atom": 0.4, "centre_eV": -4.74, "lower_mark_eV": -6.1, "upper_mark_eV": -2.2}, "F 2p": {"electrons_per_atom": 5.6, "centre_eV": -2.06, "lower_mark_eV": -5.5, "upper_mark_eV": -0.2}}, "shares_within_0.3_eV_of_the_valence_band_top_percent": {"F 2p": 94, "N 2p": 5, "the rest": 1}, "shares_within_0.3_eV_of_the_conduction_band_bottom_percent": {"H 1s": 31, "F 2p": 9, "P 3p": 1, "N 2p": 1, "the rest": 58}, "shares_of_the_highest_filled_state_percent": {"F 2p": 94, "N 2p": 5, "the rest": 1}, "shares_of_the_lowest_empty_state_percent": {"H 1s": 33, "F 2p": 8, "the rest": 58}}, "structure": {"cell": {"a": 4.699, "b": 8.947, "c": 9.428, "beta": 117.73}, "sites": [["P", "4e", 0.1417, 0.1147, 0.2487], ["N", "4e", 0.4621, 0.2294, 0.4025], ["H", "4e", 0.3381, 0.6661, 0.0322], ["H", "4e", 0.3869, 0.2274, 0.9798], ["H", "4e", 0.4737, 0.6834, 0.6466], ["F", "4e", 0.1167, 0.7303, 0.2466], ["F", "4e", 0.1332, 0.0202, 0.3918], ["F", "4e", 0.1642, 0.2176, 0.1121], ["F", "4e", 0.1383, 0.5171, 0.3851], ["F", "4e", 0.4143, 0.0057, 0.2489]], "relaxed_in": "r²SCAN+rVV10", "starting_structure": "a calculated one from the Materials Project"}, "ground_state": {"method": "r²SCAN+rVV10", "program": "our DFT code", "energy_above_hull_meV_per_atom": 0, "magnetic_order": "none"}, "notes_on_the_results": {"notes": ["The rest of the states lies in shells that aren't named, such as most elements' outer s, or in no orbital, as between the atoms. At the conduction-band bottom it is so large that the named shells are a poor description."]}, "run_times": {"this_property": ["Our DFT code, r²SCAN+rVV10 single point with density of states (40 atoms, 54 k-points, 588-point k-mesh for the density of states): 45 s on 16 vCPUs (AMD EPYC)."]}}